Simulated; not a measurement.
{"formula": "InNbO4", "space_group": "Cmmm", "property": "infrared spectrum", "method": {"name": "r²SCAN, from the harmonic vibrations at Γ and the Born charges", "program": "dft", "known_error": "In our tests of r²SCAN on 200 measured infrared and Raman lines of 41 crystals, half of the frequencies were within 1.6% and nine in ten within 7%, soft ones worst, but no intensity was compared with a measurement."}, "notes": ["By symmetry, the optical modes are 2Ag + 2B1g + B2g + B3g, seen in Raman spectra alone; and 3B1u + 3B2u + 3B3u, seen in infrared spectra alone.", "Only a few kinds of bond are examined in naming a mode's motion, so it may also stretch others.", "The lines are at their harmonic, transverse frequencies, and a negative one is imaginary. Stability away from Γ wasn't calculated. Intensities are areas, averaged over directions and for a mole of the formula as it's written. A relative one has the largest as 100, and is null where symmetry forbids the line. Brackets give the direction of the field that is absorbed. Only the main shares of the kinetic energy are given.", "The remaining notes are on the crystal's structure and ground state.", "The gap in r²SCAN is typically 20 to 30% too narrow, by our tests."], "caution": "Some of these results are doubtful; see the notes after them.", "values": {"infrared_active_lines": 9, "strongest_line_cm-1": null, "as_calculated_for_the_unstable_structure": {"strongest_line_cm-1": 523, "its_intensity_km_per_mol": 2206, "total_intensity_km_per_mol": 8813, "highest_polar_longitudinal_frequency_cm-1": 823, "lines": [{"frequency_cm-1": -115, "symmetry": "B1u (∥ c)", "relative_intensity": 82, "raman_active": false, "kinetic_energy": "Nb 65%, O 21%", "motion": "stretches Nb–O"}, {"frequency_cm-1": 118, "symmetry": "B1g", "relative_intensity": null, "raman_active": true, "kinetic_energy": "O 100%"}, {"frequency_cm-1": 183, "symmetry": "B2u (∥ b)", "relative_intensity": 25, "raman_active": false, "kinetic_energy": "O 48%, In 47%"}, {"frequency_cm-1": 226, "symmetry": "B3u (∥ a)", "relative_intensity": 34, "raman_active": false, "kinetic_energy": "O 53%, In 44%"}, {"frequency_cm-1": 229, "symmetry": "B1u (∥ c)", "relative_intensity": 81, "raman_active": false, "kinetic_energy": "O 66%, In 33%", "motion": "stretches Nb–O"}, {"frequency_cm-1": 258, "symmetry": "B2u (∥ b)", "relative_intensity": 4, "raman_active": false, "kinetic_energy": "O 47%, Nb 43%"}, {"frequency_cm-1": 355, "symmetry": "B3u (∥ a)", "relative_intensity": 30, "raman_active": false, "kinetic_energy": "Nb 59%, O 28%"}, {"frequency_cm-1": 393, "symmetry": "B1g", "relative_intensity": null, "raman_active": true, "kinetic_energy": "O 100%"}, {"frequency_cm-1": 416, "symmetry": "B2g", "relative_intensity": null, "raman_active": true, "kinetic_energy": "O 100%"}, {"frequency_cm-1": 442, "symmetry": "B3g", "relative_intensity": null, "raman_active": true, "kinetic_energy": "O 100%", "motion": "stretches Nb–O"}, {"frequency_cm-1": 475, "symmetry": "B1u (∥ c)", "relative_intensity": 2, "raman_active": false, "kinetic_energy": "O 90%"}, {"frequency_cm-1": 492, "symmetry": "B2u (∥ b)", "relative_intensity": 42, "raman_active": false, "kinetic_energy": "O 82%, Nb 18%", "motion": "stretches Nb–O"}, {"frequency_cm-1": 523, "symmetry": "B3u (∥ a)", "relative_intensity": 100, "raman_active": false, "kinetic_energy": "O 95%", "motion": "stretches Nb–O"}, {"frequency_cm-1": 606, "symmetry": "Ag", "relative_intensity": null, "raman_active": true, "kinetic_energy": "O 100%", "motion": "stretches Nb–O"}, {"frequency_cm-1": 792, "symmetry": "Ag", "relative_intensity": null, "raman_active": true, "kinetic_energy": "O 100%", "motion": "stretches Nb–O"}]}}, "structure": {"cell": {"a": 6.753, "b": 6.974, "c": 3.148}, "sites": [["In", "2a", 0, 0, 0], ["Nb", "2c", 0.5, 0, 0.5], ["O", "4h", 0.2106, 0, 0.5], ["O", "4i", 0, 0.3182, 0]], "relaxed_in": "r²SCAN", "starting_structure": "a calculated one from the Alexandria database"}, "ground_state": {"method": "r²SCAN", "program": "dft", "energy_above_hull_meV_per_atom": 55, "magnetic_order": "none"}, "notes_on_the_results": {"notes": ["The second strongest line, at 115i cm⁻¹, is 82% as strong as the strongest, so a small error could make them change places. No line or strength counts as a value, since the structure is unstable.", "The Born charges, as means over directions and each element's atoms, are 3.97 for In, 6.93 for Nb and −2.73 for O. A line's dipole needn't follow from the mean Born charges, since their principal values run from 4.22 to 9.12 for Nb and from −4.68 to −1.23 for O.", "An imaginary frequency means that in r²SCAN the crystal would distort along that vibration. Moving the atoms along the vibration at 115i cm⁻¹ would lower the space group to Cmm2.", "The remaining notes are on the crystal's structure and ground state.", "The crystal lies 55 meV per atom above another structure of this formula, a measured one (COD 1524100) in space group P2/c."]}, "run_times": {"this_property": ["r²SCAN DFPT Γ-point phonons, permittivity and Born charges with their ground state (6 atoms, 192 k-points, further k-points of its own for the field's response): 15 s on 16 vCPUs (AMD EPYC)."]}}